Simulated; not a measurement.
{"formula": "Cr2Pd9Sn", "space_group": "P4/mmm", "property": "magnetic moments under pressure", "method": {"name": "r²SCAN, from cells of slightly less and more volume with the shape and atoms relaxed, at 0 K", "program": "dft", "known_error": "In our tests of r²SCAN on three strongly magnetic metals, the net moment's fall with pressure was within 12% of the measured one in two of them, but three times too small in YFe₂, and in 29 crystals whose d ln m/d ln V was 1 or more, another meta-GGA found no magnetic order in half, and typically differed by a factor of two in the rest."}, "notes": ["The values leave out spin–orbit coupling.", "The remaining notes are on the crystal's structure and ground state.", "r²SCAN puts the magnetic metals Cr, Fe and Co too low in energy beside many of their compounds, so one that has been made can seem unstable, most of all where that element is among its competing phases.", "r²SCAN can give a metal moments that are too large, or that the real one lacks, and can choose the wrong order."], "structure": {"cell": {"a": 3.943, "c": 11.706}, "sites": [["Cr", "2g", 0, 0, 0.3385], ["Pd", "1c", 0.5, 0.5, 0], ["Pd", "2e", 0, 0.5, 0.5], ["Pd", "2h", 0.5, 0.5, 0.3364], ["Pd", "4i", 0, 0.5, 0.1723], ["Sn", "1a", 0, 0, 0]], "relaxed_in": "r²SCAN", "starting_structure": "a calculated one from the Alexandria database"}, "values": {"log_moment_slope_with_log_volume": 0.57, "hydrostatic_bulk_modulus_GPa": 168}, "ground_state": {"method": "r²SCAN", "program": "dft", "energy_above_hull_meV_per_atom": 11, "magnetic_order": "antiferromagnetic"}, "notes_on_the_results": {"notes": ["With 2% less and more volume (steps of 0.02 in ln V), and the shape and atoms relaxed, in the same magnetic order, the pressure changes by +3.54 and −3.18 GPa, which is a bulk modulus of 168 GPa. Each 1% of volume changes a by 0.34% and c by 0.32%.", "The integral of the spin density's size, which is 0.67 μB per atom, changes by −1.16% when squeezed and by +1.13% when stretched, so d ln m/d ln V is 0.57."]}, "run_times": {"this_property": ["r²SCAN relaxation in a fixed cell, 5 runs (24 atoms, 243 k-points, spin-polarised): from 43 s (2 steps) to 90 s (1 step) on 16 vCPUs, summing to 5.0 min."]}}